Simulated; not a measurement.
{"formula": "Rb2AgPbF6", "space_group": "Fm-3m", "property": "relaxed structure and formation energy", "method": {"name": "r²SCAN", "program": "dft", "known_error": "On oxides and halides in our tests, it missed measured formation enthalpies by 0.07 eV per atom and volumes by 1% on average. Its competing phases and elements may have used any of our builds. Put on one zero, their energies agreed within 0.13 meV per atom in nine of ten, but about one magnetic run in fifty ended in another state."}, "notes": ["A learned potential took the relaxation's first steps, and DFT finished it. No distortion of lower symmetry was looked for, except any that an order of spins or orbitals brings, so the crystal may be unstable against one.", "The values with spin–orbit coupling rest on a further run, with no atom moved. All the others leave it out. In our tests on four compounds of Pb, formation energies lay 0.12 eV per atom below measured enthalpies on average without the coupling, and 0.03 below with it.", "The hull is built from a list of measured and predicted phases of these elements, in the same method. Most of those were relaxed by a learned potential and then loosely by DFT, which in a few left the potential's cell as it was.", "In our tests the cohesive energies of 22 transition metals missed by 0.4 eV per atom on average, and a compound carries its elements' errors in proportion.", "Without spin–orbit coupling, which lowers free atoms of Tl, Pb, Bi and Po, the cohesive energy is too high.", "The states at the Fermi level are averaged over about 0.1 eV.", "The formation energy is relative to bcc Rb, fcc Ag, fcc Pb and F₂ molecules.", "Our list of phases has no other structure of this formula, so none was compared."], "caution": "Some of these results are doubtful; see the notes after them.", "structure": {"cell": {"a": 9.11}, "sites": [["Rb", "8c", 0.25, 0.25, 0.25], ["Ag", "4a", 0, 0, 0], ["Pb", "4b", 0.5, 0.5, 0.5], ["F", "24e", 0.2489, 0, 0]], "relaxed_in": "r²SCAN", "before_relaxation": {"source": "a calculated one from the Open Quantum Materials Database", "space_group": "Fm-3m", "cell": {"a": 9.022}, "sites": [["Rb", "8c", 0.25, 0.25, 0.25], ["Ag", "4a", 0, 0, 0], ["Pb", "4b", 0.5, 0.5, 0.5], ["F", "24e", 0.2488, 0, 0]]}}, "values": {"formation_energy_eV_per_atom": -2.359, "energy_above_hull_meV_per_atom": 31, "cohesive_energy_eV_per_atom": 3.6, "band_gap_eV": 0.0, "states_at_fermi_level_per_eV_per_atom": 0.15, "unenhanced_sommerfeld_coefficient_mJ_per_K2_per_mol_of_atoms": 0.35, "density_g_per_cm3": 5.27, "volume_Å3_per_atom": 18.9, "magnetic_order": "none", "formation_energy_with_spin_orbit_eV_per_atom": -2.326, "band_gap_with_spin_orbit_eV": 0.0, "states_at_fermi_level_with_spin_orbit_per_eV_per_atom": 0.15, "dimensions_of_bonding": 3, "is_polar": false, "nearest_neighbours_Å": {"Ag–F": 2.27, "Pb–F": 2.29, "Rb–F": 3.22}, "neighbours": {"Rb": "12 F at 3.22 Å [RbF₁₂ cuboctahedron]", "Ag": "6 F at 2.27 Å [AgF₆ octahedron]", "Pb": "6 F at 2.29 Å [PbF₆ octahedron]", "F": "1 Ag at 2.27 Å, 1 Pb at 2.29 Å (Ag–F–Pb 180°) and 4 Rb at 3.22 Å"}, "shortest_distances_of_other_pairs_Å": {"Rb–Ag": 3.94, "Rb–Pb": 3.94}, "lowest_mixture_of_other_formulas": [{"formula": "Rb2PbF6", "space_group": "P-3m1", "share_of_atoms": 0.45, "formation_energy_eV_per_atom": -2.636, "structure_is_by_analogy": true}, {"formula": "Rb2PbF5", "space_group": "Pmc2_1", "share_of_atoms": 0.4, "formation_energy_eV_per_atom": -2.694, "structure_is_by_analogy": true}, {"formula": "Ag2F", "space_group": "P-3m1", "share_of_atoms": 0.15, "formation_energy_eV_per_atom": -0.847, "structure_is_from": "the Materials Project"}], "energy_above_that_mixture_meV_per_atom": 31}, "notes_on_the_results": {"notes": ["Through its 6 F, Ag shares corners with 6 Pb. Through its 6 F, Pb shares corners with 6 Ag. That count leaves out Rb.", "No lower state came from starting with parallel or opposed spins.", "In our runs, under 1% of the halogen-rich crystals that began from a measured structure were metals without moments. So the real crystal may distort, split its valences or take moments, and have a gap, though HSE06 seldom opened one in such a metal's own structure."]}, "run_times": {"relaxation_and_ground_state": ["The learned potential PET-MAD, first guess at the structure, which DFT may not use (10 atoms): 10 s on 4 vCPUs (Intel Xeon).", "r²SCAN single point, 7 runs (10 atoms): from 3 s (6×6×6 k-mesh, light settings) to 9 s (4×4×4 k-mesh, spin-polarised) on 4 vCPUs, summing to 41 s.", "r²SCAN single point, 2 runs (20 atoms, 108 k-points, spin-polarised, light settings): 4 s each on 16 vCPUs (AMD EPYC).", "r²SCAN relaxation (10 atoms, 6×6×6 k-mesh, 4 steps): 7 s on 4 vCPUs (AMD EPYC).", "r²SCAN single point with band energies (10 atoms, 6×6×6 k-mesh, bands at 51 k-points): 17 s on 4 vCPUs (Intel Xeon).", "r²SCAN single point with density of states (10 atoms, 5×5×5 k-mesh, 10×10×10 k-mesh for the density of states): 8 s on 4 vCPUs (AMD EPYC).", "r²SCAN+SOC single point with density of states (10 atoms, 5×5×5 k-mesh, 10×10×10 k-mesh for the density of states): 5 s on 16 vCPUs (AMD EPYC).", "Together these used 9.0 vCPU-minutes."]}}